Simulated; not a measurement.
{"series": "A free film of a compound in the phase wurtzite (P6₃mc) with (10-10) faces, 5 layers of cations thick, at its crystal's own lattice, bare", "what_changes": "the compound", "about": "These values are gathered from the members' own records, and the series may have further members that aren't given here. A pair of members is compared in the methods that have both. The methods disagree on it if two put it in opposite orders, each by more than any stated margin, and it's otherwise too close to tell if one is within that margin. Signs are counted likewise. A percentage is null where the mean size is within the margin. Agreement between methods doesn't show that they're right.", "quantities": [{"quantity": "the mean surface energy of its two faces, in J/m²", "methods_and_checks": ["Single points, in VASP unless another code is named, on r²SCAN+rVV10 structures that the learned potential PET-MAD searched, at 0 K with static nuclei. One-shot HSE06 is HSE06's energy and levels on r²SCAN+rVV10's orbitals, without self-consistency. r²SCAN+rVV10's bare surface energies, as means over Wulff shapes, against 17 measured on oxides, nearly all by calorimetry on powders: 28% off on average (our mark is 25%), and 7 are too large in size; the changes between them are 79% off (mark 50%), and 37 of 49 go the right way. This missed our marks. The measurements disagree too: monoclinic ZrO2 has 3.45 J/m² by its heat of solution (Radha et al., 2009), and 1.93 by that of adsorbing water (Drazin and Castro, 2015). r²SCAN+rVV10's shifts of the outer atoms, against 18 from diffraction on TiO2, Al2O3, MgO and ZnO: 64% off on average (our mark is 40%), and 12 are too large in size; 16 of 18 have the right sign. This missed our marks. A search with twice the effort, from another seed, found a lower form, by over 0.02 J/m², in 0 of 40 bare films that keep their phase. The largest gain was 0.00 J/m², or 0% of their mean surface energy. The records give the forms so found, but a film with no such start may have missed as much."], "members": [{"member": "AlN", "r²SCAN+rVV10": 2.64, "r²SCAN": 2.438, "PBEsol": 2.394, "LDA": 2.48, "one-shot HSE06": 2.354, "HSE06": 2.348}, {"member": "GaN", "r²SCAN+rVV10": 2.094, "r²SCAN": 1.875, "PBEsol": 1.771, "LDA": 1.915, "one-shot HSE06": 1.792}, {"member": "ZnO", "r²SCAN+rVV10": 1.292, "r²SCAN": 1.118, "PBEsol": 1.0, "LDA": 1.133, "one-shot HSE06": 1.011}], "agreement": {"margin": 0.02, "all methods": {"on_each_member's_sign": {"agree": 3, "disagree": 0}, "on_each_pair's_order": {"agree": 3, "disagree": 0}}, "r²SCAN against r²SCAN+rVV10": {"on_each_member's_sign": {"agree": 3, "disagree": 0}, "on_each_pair's_order": {"agree": 3, "disagree": 0}, "mean_difference": -0.198, "mean_absolute_difference_as_percent_of_the_mean_size": 9.9, "mean_absolute_difference_in_changes_between_members_as_percent_of_their_mean_size": 3.3}, "PBEsol against r²SCAN+rVV10": {"on_each_member's_sign": {"agree": 3, "disagree": 0}, "on_each_pair's_order": {"agree": 3, "disagree": 0}, "mean_difference": -0.287, "mean_absolute_difference_as_percent_of_the_mean_size": 14.3, "mean_absolute_difference_in_changes_between_members_as_percent_of_their_mean_size": 5.7}, "LDA against r²SCAN+rVV10": {"on_each_member's_sign": {"agree": 3, "disagree": 0}, "on_each_pair's_order": {"agree": 3, "disagree": 0}, "mean_difference": -0.166, "mean_absolute_difference_as_percent_of_the_mean_size": 8.3, "mean_absolute_difference_in_changes_between_members_as_percent_of_their_mean_size": 1.5}, "one-shot HSE06 against r²SCAN+rVV10": {"on_each_member's_sign": {"agree": 3, "disagree": 0}, "on_each_pair's_order": {"agree": 3, "disagree": 0}, "mean_difference": -0.29, "mean_absolute_difference_as_percent_of_the_mean_size": 14.4, "mean_absolute_difference_in_changes_between_members_as_percent_of_their_mean_size": 1.6}}}, {"quantity": "the film's energy over the compound's usual crystal, in meV per cation", "methods_and_checks": ["Single points, in VASP unless another code is named, on r²SCAN+rVV10 structures that the learned potential PET-MAD searched, at 0 K with static nuclei. One-shot HSE06 is HSE06's energy and levels on r²SCAN+rVV10's orbitals, without self-consistency. r²SCAN+rVV10's bare surface energies, as means over Wulff shapes, against 17 measured on oxides, nearly all by calorimetry on powders: 28% off on average (our mark is 25%), and 7 are too large in size; the changes between them are 79% off (mark 50%), and 37 of 49 go the right way. This missed our marks. The measurements disagree too: monoclinic ZrO2 has 3.45 J/m² by its heat of solution (Radha et al., 2009), and 1.93 by that of adsorbing water (Drazin and Castro, 2015). r²SCAN+rVV10's shifts of the outer atoms, against 18 from diffraction on TiO2, Al2O3, MgO and ZnO: 64% off on average (our mark is 40%), and 12 are too large in size; 16 of 18 have the right sign. This missed our marks. A search with twice the effort, from another seed, found a lower form, by over 0.02 J/m², in 0 of 40 bare films that keep their phase. The largest gain was 0.00 J/m², or 0% of their mean surface energy. The records give the forms so found, but a film with no such start may have missed as much."], "members": [{"member": "AlN", "r²SCAN+rVV10": 508.0, "r²SCAN": 469.2, "PBEsol": 460.6, "LDA": 477.2, "one-shot HSE06": 452.9, "HSE06": 451.9}, {"member": "GaN", "r²SCAN+rVV10": 431.9, "r²SCAN": 386.7, "PBEsol": 365.2, "LDA": 395.0, "one-shot HSE06": 369.6}, {"member": "ZnO", "r²SCAN+rVV10": 271.0, "r²SCAN": 234.4, "PBEsol": 209.7, "LDA": 237.5, "one-shot HSE06": 211.9}], "agreement": {"margin": 3.0, "all methods": {"on_each_member's_sign": {"agree": 3, "disagree": 0}, "on_each_pair's_order": {"agree": 3, "disagree": 0}}, "r²SCAN against r²SCAN+rVV10": {"on_each_member's_sign": {"agree": 3, "disagree": 0}, "on_each_pair's_order": {"agree": 3, "disagree": 0}, "mean_difference": -40.2, "mean_absolute_difference_as_percent_of_the_mean_size": 10.0, "mean_absolute_difference_in_changes_between_members_as_percent_of_their_mean_size": 3.6}, "PBEsol against r²SCAN+rVV10": {"on_each_member's_sign": {"agree": 3, "disagree": 0}, "on_each_pair's_order": {"agree": 3, "disagree": 0}, "mean_difference": -58.5, "mean_absolute_difference_as_percent_of_the_mean_size": 14.5, "mean_absolute_difference_in_changes_between_members_as_percent_of_their_mean_size": 8.1}, "LDA against r²SCAN+rVV10": {"on_each_member's_sign": {"agree": 3, "disagree": 0}, "on_each_pair's_order": {"agree": 3, "disagree": 0}, "mean_difference": -33.7, "mean_absolute_difference_as_percent_of_the_mean_size": 8.4, "mean_absolute_difference_in_changes_between_members_as_percent_of_their_mean_size": 2.6}, "one-shot HSE06 against r²SCAN+rVV10": {"on_each_member's_sign": {"agree": 3, "disagree": 0}, "on_each_pair's_order": {"agree": 3, "disagree": 0}, "mean_difference": -58.8, "mean_absolute_difference_as_percent_of_the_mean_size": 14.6, "mean_absolute_difference_in_changes_between_members_as_percent_of_their_mean_size": 3.0}}}, {"quantity": "the film's gap, in eV", "methods_and_checks": ["Single points, in VASP unless another code is named, on r²SCAN+rVV10 structures that the learned potential PET-MAD searched, at 0 K with static nuclei. One-shot HSE06 is HSE06's energy and levels on r²SCAN+rVV10's orbitals, without self-consistency. The crystals' ionisation energies in HSE06, one-shot or self-consistent, against 9 from photoemission on oxides and GaN: 7% off on average (our mark is 10%), and 3 are too large in size; the changes between them are 71% off (mark 50%), and 24 of 27 go the right way. This missed our marks. A search with twice the effort, from another seed, found a lower form, by over 0.02 J/m², in 0 of 40 bare films that keep their phase. The largest gain was 0.00 J/m², or 0% of their mean surface energy. The records give the forms so found, but a film with no such start may have missed as much. One-shot gaps are wider than self-consistent ones by 10% in TiO2, 32% in CeO2, and within 5% of them in our other compounds that had both."], "members": [{"member": "AlN", "r²SCAN+rVV10": 3.58, "one-shot HSE06": 4.31, "HSE06": 4.31}, {"member": "GaN", "r²SCAN+rVV10": 1.94, "one-shot HSE06": 2.83}, {"member": "ZnO", "r²SCAN+rVV10": 1.16, "one-shot HSE06": 2.51}], "agreement": {"margin": 0.05, "all methods": {"on_each_member's_sign": {"agree": 3, "disagree": 0}, "on_each_pair's_order": {"agree": 3, "disagree": 0}}, "one-shot HSE06 against r²SCAN+rVV10": {"on_each_member's_sign": {"agree": 3, "disagree": 0}, "on_each_pair's_order": {"agree": 3, "disagree": 0}, "mean_difference": 0.99, "mean_absolute_difference_as_percent_of_the_mean_size": 44.5, "mean_absolute_difference_in_changes_between_members_as_percent_of_their_mean_size": 25.6}}}, {"quantity": "the crystal's ionisation energy through the film's faces, as their mean, in eV", "methods_and_checks": ["Single points, in VASP unless another code is named, on r²SCAN+rVV10 structures that the learned potential PET-MAD searched, at 0 K with static nuclei. One-shot HSE06 is HSE06's energy and levels on r²SCAN+rVV10's orbitals, without self-consistency. The crystals' ionisation energies in HSE06, one-shot or self-consistent, against 9 from photoemission on oxides and GaN: 7% off on average (our mark is 10%), and 3 are too large in size; the changes between them are 71% off (mark 50%), and 24 of 27 go the right way. This missed our marks. A search with twice the effort, from another seed, found a lower form, by over 0.02 J/m², in 0 of 40 bare films that keep their phase. The largest gain was 0.00 J/m², or 0% of their mean surface energy. The records give the forms so found, but a film with no such start may have missed as much. One-shot gaps are wider than self-consistent ones by 10% in TiO2, 32% in CeO2, and within 5% of them in our other compounds that had both."], "members": [{"member": "AlN", "r²SCAN+rVV10": 6.4, "one-shot HSE06": 6.97, "HSE06": 6.85}, {"member": "GaN", "r²SCAN+rVV10": 6.06, "one-shot HSE06": 6.61}, {"member": "ZnO", "r²SCAN+rVV10": 6.27, "one-shot HSE06": 7.33}], "agreement": {"margin": 0.05, "all methods": {"on_each_member's_sign": {"agree": 3, "disagree": 0}, "on_each_pair's_order": {"agree": 2, "disagree": 1}}, "one-shot HSE06 against r²SCAN+rVV10": {"on_each_member's_sign": {"agree": 3, "disagree": 0}, "on_each_pair's_order": {"agree": 2, "disagree": 1}, "mean_difference": 0.727, "mean_absolute_difference_as_percent_of_the_mean_size": 11.6, "mean_absolute_difference_in_changes_between_members_as_percent_of_their_mean_size": 150.0}}}, {"quantity": "the mean surface stress, in N/m", "methods_and_checks": ["Single points, in VASP unless another code is named, on r²SCAN+rVV10 structures that the learned potential PET-MAD searched, at 0 K with static nuclei. One-shot HSE06 is HSE06's energy and levels on r²SCAN+rVV10's orbitals, without self-consistency. It hasn't been checked against measurements. A search with twice the effort, from another seed, found a lower form, by over 0.02 J/m², in 0 of 40 bare films that keep their phase. The largest gain was 0.00 J/m², or 0% of their mean surface energy. The records give the forms so found, but a film with no such start may have missed as much."], "members": [{"member": "AlN", "r²SCAN+rVV10": -4.79}, {"member": "GaN", "r²SCAN+rVV10": -1.56}, {"member": "ZnO", "r²SCAN+rVV10": -1.39}]}, {"quantity": "the polar shift in the film's middle, as a percentage of the crystal's", "methods_and_checks": ["Single points, in VASP unless another code is named, on r²SCAN+rVV10 structures that the learned potential PET-MAD searched, at 0 K with static nuclei. One-shot HSE06 is HSE06's energy and levels on r²SCAN+rVV10's orbitals, without self-consistency. It hasn't been checked against measurements. A search with twice the effort, from another seed, found a lower form, by over 0.02 J/m², in 0 of 40 bare films that keep their phase. The largest gain was 0.00 J/m², or 0% of their mean surface energy. The records give the forms so found, but a film with no such start may have missed as much."], "members": [{"member": "AlN", "r²SCAN+rVV10": 101.0}, {"member": "GaN", "r²SCAN+rVV10": 100.0}, {"member": "ZnO", "r²SCAN+rVV10": 101.0}]}]}